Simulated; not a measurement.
{"property": "core-level binding energies and their shifts (XPS)", "surface": "hydroxylated α-Al₂O₃(0001), with 15.3 bridging OH per nm²", "species": "What this step leaves on the surface.", "step": "Later ligand exchange, on hydroxylated α-Al₂O₃(0001), with 15.3 bridging OH per nm²: first AlCl₃ monomer binds at O–H and loses Cl as HCl; then the grafted group loses Cl as HCl to another O–H; and in this step the grafted group loses Cl as HCl to another O–H", "equation": "O–H* + (O)₂AlCl* → (O)₃Al* + HCl", "notation": "A star marks what is bound to the surface. The atoms before a grafted atom count the surface's hydrogens that its ligands have taken, and it may be bonded to more.", "molecules": ["AlCl₃, aluminium trichloride", "HCl, hydrogen chloride"], "structure_from": "r²SCAN+rVV10 in our DFT code relaxed it, after a search with a learned potential. In that functional the step's energy is +2.16 eV, where a negative one is downhill. That doesn't show that the step occurs, and the product may have lower forms.", "series": ["Core levels after a step on several surfaces: first AlCl₃ monomer binds at X–H and loses Cl as HCl; then the grafted group loses Cl as HCl to another X–H; and in this step the grafted group loses Cl as HCl to another X–H, changing the surface", "Core levels after a step on hydroxylated α-Al₂O₃(0001), with 15.3 bridging OH per nm²: first MCl₃ binds at O–H and loses Cl as HCl; then the grafted group loses Cl as HCl to another O–H; and in this step the grafted group loses Cl as HCl to another O–H, changing the central atom M", "Core levels after a step on hydroxylated α-Al₂O₃(0001), with 15.3 bridging OH per nm²: first AlL₃ binds at O–H and loses L as HL; then the grafted group loses L as HL to another O–H; and in this step the grafted group loses L as HL to another O–H, changing the ligand L", "Core levels after a step on hydroxylated α-Al₂O₃(0001), with 15.3 bridging OH per nm²: AlCl₃ monomer loses one Cl after another, the first as it arrives from the gas, changing the number of ligands already lost"], "slab": "The slab was cut from the bulk crystal, with 4 Al–O₃–Al layers, of which the lowest is held. Each outer Al was replaced by three H. Its back is bare and relaxed. Here its cell has 50 Al, 84 O and 18 H in all, on 1.37 nm², which makes 0.73 of the added species per nm².", "definition": "A binding energy is the energy that takes one electron out of that atom's core shell, with the other electrons relaxed and the nuclei held, as in the main line of an X-ray photoelectron spectrum (XPS). It counts from the clean face's vacuum level, with the substrate's own lines held where they are on the clean face, as spectra are aligned in practice. A measured spectrum counts from the sample's Fermi level, and so lies several eV lower, so it's the distances between the lines here, the substrate's included, that compare with one. A shift is this line less the other, so that a positive one is a higher binding energy. Its initial-state part is the change in the depth of the shell's Kohn–Sham level without a hole, and its final-state part is the rest, which is negative where the hole is better screened. Satellites, multiplets and vibrations are left out.", "method": "Plane-wave PAW DFT in VASP 6.6.1, in r²SCAN, HSE06 and PBEsol, all on that one structure, with a cutoff of 450 eV, real-space projectors, Gaussian smearing of 0.05 eV, the Γ point, and the Coulomb kernel cut off across the vacuum. The PAW files are Al_GW, O and H. Each energy is the difference of two self-consistent total energies, with and without the hole (ΔSCF). The hole is spherical and has no spin, and the rest of the core is frozen. The runs have no spin. The electron leaves the slab. Our own classical correction turns the thin slab, with a hole in every cell, into a thick solid with one hole. It treats the hole as a charge in a layered dielectric (after Komsa and Pasquarello, Phys. Rev. Lett. 110, 095505, 2013), whose permittivity is the slab's own answer to a field in r²SCAN. With a hole the bands' fillings are held, with few or no empty bands, so VASP's warnings of too few bands and of their order are expected. The energy is minimised until a step gains under 3 meV, or for at most 16 steps (twice, if those still gain over 30), in PBEsol from the ground state's orbitals, and then in each other functional from the last one's. That aims at the state which grows out of the ground state, though where the hole pulls an empty level down, electrons can drift into it. Charges are Bader's, from critic2, and count the hole's own. They're only a rough guide to a shift, since a hole makes its atom's basin swell, and the border between two atoms of one element moves easily. So a species' gain of Bader electrons overstates what the hole draws from the slab, most of all where its atom is bonded to the surface. A bond here is a distance within about 0.4 Å of the sum of two covalent radii. For H that is 0.3 Å, so a line's fragment may be named without an H that bridges to the surface.", "scale": "The calculation gives only differences, so each functional is made to match one measured line of each element, which no shift depends on: Al 2p3/2 at 72.7 eV from the Fermi level in aluminium (as given by Preobrajenski et al., 2021), with HSE06 made to match r²SCAN on AlCl3 gas instead; O 1s at 539.9 eV in H2O gas (as given by Ozaki et al., 2016). ", "known_errors": "Our lab check was on OH, water and small molecules on oxides, half of them on TiO₂. r²SCAN missed 14 measured shifts between two lines of one element in one sample by 0.30 eV on average, or 11% of their mean size (HSE06 by 0.31 eV and PBEsol by 0.29 eV), and by 1.1 at most, and had the right sign in 14 of the 14 of 0.2 eV or more. It missed 4 distances between lines of unlike elements by 0.34 eV on average, or 0.16% (HSE06 by 0.26 eV and PBEsol by 0.53 eV), and by 0.5 at most. That met our own marks. It had no case like this one, with such a species on this sort of substrate, so these values' errors may be larger. The scale of Al is set in a metallic crystal, and carries over to other materials less well. On such scales r²SCAN's binding energies of gases were off from measurements by -0.1 to +0.1 eV for Sn, -1.2 to -0.3 eV for Ti, -1.1 to -0.3 eV for Cr, +0.3 to +0.4 eV for Fe and +0.2 to +0.9 eV for Co (at most 0.3%), and no other element was tested. A distance between such a line and another element's has that error too, and shifts between like compounds should be surer. On the molecules by which we chose the PAW files, r²SCAN's shifts differed on average from those of all-electron PySCF, whose whole core relaxes, by 0.15 eV for Al (6%; 6 molecules; 0.09 eV in the final-state part alone) and 0.03 eV for O (2%; 8 molecules; 0.05 eV in the final-state part alone). In tests on a few insulators and semiconductors, a line moved by 0.03 eV on average and 0.16 at most with the holes twice as far apart, at the same coverage (21 holes, in PBEsol); by 0.03 eV on average and 0.10 at most with a thicker slab (9 holes, in PBEsol); by 0.01 eV on average and 0.08 at most with a finer k-mesh (15 holes, in PBEsol); by 0.03 eV on average and 0.13 at most with a cutoff of 600 eV and exact projectors (9 holes, in r²SCAN). Between our thin slabs of one compound, the distance of the substrate's own lines from each other varies by up to about 0.4 eV (0.7 in SrTiO₃). No shift of a surface species from a free molecule was checked against measurements, and such a one also has the error of the face's vacuum level. The lines are for this coverage, and include the field of the species in the other cells. In three PBEsol tests outside metals, a quarter of the coverage moved a line by 0.14 to 0.37 eV, or 14 to 27% of the species' change to the vacuum level. A line also depends on its structure: bonds 0.02 Å shorter moved one molecule's Hf 4f by 0.22 eV.", "substrate": {"about": "Its own lines are of a hole on one atom near the clean slab's middle, which is only 4 Å under its outermost atoms, moved by their initial-state shifts to the mean of that element's atoms there.", "binding_energy_eV": {"Al 2p3/2": {"r²SCAN": 77.52, "HSE06": 77.42, "PBEsol": 77.28}, "O 1s": {"r²SCAN": 534.24, "HSE06": 534.16, "PBEsol": 534.34}}, "standard_deviation_of_those_atoms'_levels_in_r²SCAN_eV": {"Al": 0.13, "O": 0.04}, "electronic_permittivity_in_the_slab's_middle_in_r²SCAN": 3.2, "change_of_the_vacuum_level_from_the_clean_face's_in_r²SCAN_eV": 0.54}, "lines": [{"line": "Al 2p3/2", "atom": "Al1", "which_is": "Al, bonded to 3 O and Al of the surface", "atoms_like_it_with_itself": 1, "bond_lengths_ang": {"surface O": [1.73, 1.73, 1.74], "surface Al": [2.68]}, "height_over_the_clean_face's_outermost_heavy_atom_ang": -0.5, "binding_energy_eV": {"r²SCAN": 77.43, "HSE06": 77.37, "PBEsol": 77.23}, "shifts": [{"from": "the substrate's own line", "eV": {"r²SCAN": -0.09, "HSE06": -0.05, "PBEsol": -0.05}, "initial-state_part_in_r²SCAN_eV": -0.35, "final-state_part_in_r²SCAN_eV": 0.26}, {"from": "free AlCl3's Al bonded to 3 Cl", "eV": {"r²SCAN": -5.21, "HSE06": -5.27, "PBEsol": -5.18}, "initial-state_part_in_r²SCAN_eV": -4.32, "final-state_part_in_r²SCAN_eV": -0.89}], "in_r²SCAN": {"bader_charge_without_and_with_the_hole_e": [2.47, 2.88], "species'_gain_of_bader_electrons_with_the_hole": 0.59, "correction_for_the_hole's_images_already_included_eV": 2.09}}, {"line": "Al 2p3/2", "atom": "Al2", "which_is": "surface Al bonded to 6 O, and to Al of the species", "atoms_like_it_with_itself": 1, "bond_lengths_ang": {"O": [1.87, 1.87, 1.87, 1.92, 1.92, 1.92], "species Al": [2.68]}, "height_over_the_clean_face's_outermost_heavy_atom_ang": -3.1, "binding_energy_eV": {"r²SCAN": 77.64, "HSE06": 77.52, "PBEsol": 77.38}, "shifts": [{"from": "the substrate's own line", "eV": {"r²SCAN": 0.12, "HSE06": 0.1, "PBEsol": 0.1}, "initial-state_part_in_r²SCAN_eV": 0.16, "final-state_part_in_r²SCAN_eV": -0.04}], "in_r²SCAN": {"bader_charge_without_and_with_the_hole_e": [2.51, 2.96], "correction_for_the_hole's_images_already_included_eV": 1.95}}, {"line": "O 1s", "atom": "O3", "which_is": "surface O bonded to 2 Al, and to Al of the species", "atoms_like_it_with_itself": 3, "bond_lengths_ang": {"Al": [1.79, 1.88], "species Al": [1.73]}, "height_over_the_clean_face's_outermost_heavy_atom_ang": 0.0, "binding_energy_eV": {"r²SCAN": 533.99, "HSE06": 533.92, "PBEsol": 534.1}, "shifts": [{"from": "the substrate's own line", "eV": {"r²SCAN": -0.25, "HSE06": -0.23, "PBEsol": -0.24}, "initial-state_part_in_r²SCAN_eV": -0.75, "final-state_part_in_r²SCAN_eV": 0.5}], "in_r²SCAN": {"bader_charge_without_and_with_the_hole_e": [-1.65, -0.92], "range_of_the_like_atoms'_initial-state_shifts_from_this_one_eV": [0.0, 0.22], "correction_for_the_hole's_images_already_included_eV": 2.11}}], "agreement_of_the_functionals": {"shifts_whose_sign_they_agree_on": 3, "shifts_whose_sign_they_disagree_on": 0, "other_shifts_within_0.1_eV_of_zero_in_one_or_more": 1, "their_mean_span": "0.04 eV, or 3% of the shifts' mean size"}, "clean_face's_top_atoms'_binding_energies_in_r²SCAN_eV": ["O bonded to H and 2 Al, 0.0 Å deep: 535.89", "Al bonded to 6 O, 0.9 Å deep: 77.47", "Al bonded to 6 O, 1.2 Å deep: 77.80", "O bonded to 4 Al, 2.2 Å deep: 534.48"], "structure": {"about": "In Å, with z along the outward normal. The atoms with lines are numbered, and the rest of the species and the slab's nearest atoms follow.", "cell_ang": [[12.576, 0.0, 0.0], [-6.288, 10.891, 0.0], [0.0, 0.0, 18.0]], "atoms": ["Al1 0.00 0.00 0.00", "Al2 0.01 -0.01 -2.68", "O3 1.56 -0.60 0.41", "O -0.27 1.65 0.41", "O -1.31 -1.06 0.43", "Al 2.73 0.50 -0.39", "O -1.45 0.57 -1.66", "O 0.22 -1.56 -1.65", "O 1.24 0.96 -1.66", "Al 1.84 -2.08 -0.72", "O -0.28 1.44 -3.90", "O -1.10 -0.99 -3.90", "O 1.41 -0.48 -3.90", "H 0.81 -2.66 1.29", "Al 0.01 -0.01 -5.17", "O 2.99 -0.93 -1.71", "O 3.20 -2.64 0.46", "O 0.62 -3.04 0.43", "H 3.92 -2.00 0.53", "O 2.30 2.06 0.43", "Al -0.91 -2.62 -3.00", "Al -1.79 2.09 -3.00", "Al 2.73 0.49 -3.00", "O 4.27 0.04 0.39", "Al -0.95 -2.61 -0.41", "Al -1.80 2.13 -0.40", "Al 0.89 2.61 -0.73"]}, "run_times": ["the ground state of a slab in VASP, in PBEsol and then r²SCAN and then HSE06, with its answer to a field (152 atoms): 1,159 s on 16 vCPUs (AMD EPYC).", "a core hole of a slab in VASP, in PBEsol and then r²SCAN and then HSE06, 3 runs (152 atoms): 674 to 752 s each on 16 vCPUs (AMD EPYC, Intel Xeon)."]}